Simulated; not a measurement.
{"material": "amorphous Ge₃₁S₅₀Se₁₉", "nominal_atomic_percent": {"Ge": 31.0, "S": 50.0, "Se": 19.0}, "how_its_cells_were_made": "A learned potential (a NEP) cooled 6 melts of about 100 atoms (starting temperature 1200 K) at 0.7 K/ps, under 0.3 GPa, and another, PET-MAD, annealed them. VASP, in r²SCAN+rVV10 without spin, then relaxed each glass's atoms and volume at 0 K. The melts were cooled under a load, which was chosen to bring six trial glasses near their measured densities. So fast a quench leaves more disorder than a real glass has, and the composition may really crystallise or unmix.", "cell": "Number 5 of 5. One cell's values scatter about the glass's.", "atoms_in_the_cell": {"Ge": 31, "S": 50, "Se": 19}, "structure": {"method": "A learned potential's quench, last relaxed in r²SCAN+rVV10 by our DFT code.", "cubic_cell_side_angstrom": 14.114, "positions_angstrom": {"Ge": [[0.87, 0.32, 13.0], [1.22, 10.74, 3.28], [0.82, 2.68, 1.48], [1.62, 3.15, 6.44], [11.07, 8.49, 3.79], [3.81, 8.87, 1.63], [11.49, 7.71, 11.69], [2.27, 11.43, 14.11], [8.31, 9.16, 5.6], [9.8, 1.19, 3.98], [12.24, 7.24, 1.08], [4.71, 5.54, 14.08], [5.57, 9.56, 7.6], [6.67, 2.61, 13.92], [4.88, 3.69, 7.41], [3.46, 0.77, 7.84], [13.11, 2.16, 4.48], [4.07, 12.29, 8.95], [9.98, 3.31, 9.71], [12.75, 1.4, 11.34], [6.65, 10.79, 10.77], [1.1, 5.41, 0.27], [7.62, 4.57, 12.03], [7.17, 0.15, 2.27], [13.64, 9.02, 5.93], [6.67, 6.47, 6.68], [8.08, 2.29, 6.8], [9.89, 10.65, 11.4], [4.29, 12.27, 2.63], [12.8, 1.95, 7.89], [13.76, 8.06, 9.22]], "S": [[10.65, 7.0, 13.54], [4.73, 6.85, 1.81], [12.74, 0.32, 13.31], [6.81, 0.41, 0.09], [13.72, 10.97, 4.81], [0.62, 9.22, 10.96], [8.55, 7.55, 7.17], [0.85, 1.74, 11.29], [8.58, 3.78, 13.9], [8.01, 2.07, 2.97], [2.59, 12.31, 4.04], [9.2, 0.51, 6.01], [0.65, 2.9, 8.45], [2.54, 1.22, 5.84], [11.29, 3.07, 11.53], [5.34, 14.0, 3.52], [11.73, 5.66, 2.41], [9.03, 5.25, 10.43], [6.98, 9.92, 12.82], [3.88, 2.58, 9.07], [11.18, 2.9, 3.7], [3.56, 10.45, 7.86], [2.21, 13.5, 9.05], [14.11, 4.02, 5.18], [2.8, 5.56, 12.9], [12.71, 7.36, 4.83], [9.97, 8.66, 10.41], [5.13, 3.62, 1.1], [6.31, 8.91, 9.62], [0.46, 11.46, 1.28], [10.3, 10.11, 5.15], [12.92, 0.65, 6.09], [1.51, 12.4, 12.25], [6.19, 5.15, 8.44], [5.3, 13.63, 7.67], [5.93, 2.16, 6.15], [11.94, 9.33, 1.91], [0.16, 7.43, 0.14], [13.16, 9.54, 12.2], [4.03, 12.68, 0.45], [4.85, 12.07, 11.02], [3.08, 9.37, 13.68], [7.01, 10.82, 6.42], [1.57, 8.28, 6.48], [4.94, 7.83, 6.36], [3.21, 4.71, 6.28], [10.49, 13.57, 2.76], [1.08, 6.93, 7.96], [7.64, 8.33, 3.7], [0.16, 1.11, 2.93]], "Se": [[12.12, 11.47, 11.66], [6.3, 6.48, 12.57], [6.11, 2.78, 11.64], [9.45, 6.9, 3.21], [8.87, 4.31, 5.8], [2.37, 1.21, 0.47], [1.91, 4.6, 2.34], [11.28, 3.82, 7.77], [5.49, 10.23, 2.64], [12.52, 9.59, 7.97], [8.9, 10.74, 13.53], [2.05, 8.55, 3.2], [8.55, 12.0, 10.01], [6.9, 5.09, 4.8], [8.59, 12.44, 2.86], [12.16, 0.21, 9.38], [12.73, 6.26, 10.37], [13.53, 3.78, 14.04], [8.25, 1.79, 9.13]]}}, "density": {"method": "The volume that VASP's r²SCAN+rVV10 gave after the learned potential's quench.", "known_error": "It was about 4% under the measured density in 32 chalcogenide glasses and films.", "g_per_cm3": 3.16}, "thermal_conductivity": {"method": "Calculated by the harmonic theory of Allen and Feldman, in r²SCAN+rVV10 without spin, by our plane-wave PAW DFT code. That relaxed the cell's atoms again at its volume, to 0.003 eV/Å, and found its force constants by perturbation theory, at 300 eV and Γ. They were interpolated to 4×4×4 wavevectors, with the long-ranged forces of the Born charges. A mode's diffusivity sums its couplings to the others by the heat flux, and we gave that sum's delta function a Gaussian's standard deviation of 0.58 meV, which is four spacings of the lower half of the modes. The modes have Bose–Einstein statistics, and the structure is frozen at every temperature. Anharmonicity, the long free paths of sound waves, any electrons' heat and a film's interfaces are left out.", "known_error": "It usually reads low, and it failed its check on changes. For about 35 chalcogenide glasses and films at room temperature, it gave a median of about 0.75 of the measured value, and 0.6 to 1.15 for eight in ten. Most bulk selenides read about 0.7, as did Ge₂Sb₂Te₅, the best-measured film, while one laboratory's films and two Te-rich glasses mostly read high. It followed the changes among bulk Ge–Ga–Se glasses, but among like tellurides it did worse than assuming none. Other temperatures are unchecked, and many such glasses soften or crystallise below 600 K.", "at_300_k_w_per_m_k": 0.199, "along_x_y_and_z_at_300_k_w_per_m_k": [0.228, 0.176, 0.193], "by_temperature_w_per_m_k": {"100 K": 0.16, "150 K": 0.179, "200 K": 0.189, "250 K": 0.195, "300 K": 0.199, "400 K": 0.203, "500 K": 0.205, "600 K": 0.206}}, "dielectric_response": {"method": "Perturbation theory in r²SCAN+rVV10 by our DFT code, on one shifted k-point, with the ions' part from the harmonic modes at Γ. One soft mode can dominate that part in a cell.", "known_error": "These weren't checked against measurements, and defect levels in a quenched cell's gap can inflate them. In 99 chalcogenide cells the electronic constant was a median 6% above that of a method in VASP, and the static one 9%.", "electronic_dielectric_constant": 4.93, "static_dielectric_constant": 7.02, "mean_born_charges_e": {"Ge": 2.5, "S": -1.28, "Se": -0.71}}, "notes_on_the_results": {"remarks": ["One melt gave no relaxation. The relaxation stalled."]}, "run_times": ["r²SCAN+rVV10 relaxation, perturbation theory with a field and Allen–Feldman sums in our DFT code (100 atoms): 796 s on 16 vCPUs (AMD EPYC)."]}